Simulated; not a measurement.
{"formula": "MgFeAlO4", "space_group": "P4_122", "property": "band gap and magnetic moments under pressure", "method": {"name": "r²SCAN+U (U = 2.5 eV on Fe), from cells of slightly less and more volume with the shape and atoms relaxed, at 0 K", "program": "dft", "known_error": "In our tests of r²SCAN on nine mostly stiff crystals without moments, the gap's dE/d ln V was on average 1.0 eV from the measured one and its dE/dP 7 meV per GPa, though a soft crystal's error per GPa can be many times that, and those tests say nothing of a magnet's slopes."}, "notes": ["The remaining notes are on the crystal's structure and ground state.", "In our tests on oxides, the gap in r²SCAN with a U missed measured ones by 0.5 eV on average, and was about as often too wide as too narrow.", "r²SCAN+U can choose the wrong magnetic order, or give one to a crystal that really has none."], "values": {"gap_slope_with_pressure_meV_per_GPa": 6.8, "gap_slope_with_log_volume_eV": -1.35, "least_direct_gap_slope_with_log_volume_eV": -1.37, "log_moment_slope_with_log_volume": 0.03, "hydrostatic_bulk_modulus_GPa": 198}, "structure": {"cell": {"a": 5.823, "c": 8.172}, "sites": [["Mg", "4a", 0, 0.2509, 0], ["Fe", "4c", 0.2522, 0.2522, 0.375], ["Al", "4b", 0.5, 0.2506, 0], ["O", "8d", 0.0231, 0.266, 0.7481], ["O", "8d", 0.2654, 0.4846, 0.9834]], "relaxed_in": "r²SCAN+U (U = 2.5 eV on Fe)", "starting_structure": "a calculated one from the Open Quantum Materials Database"}, "ground_state": {"method": "r²SCAN+U", "program": "dft", "energy_above_hull_meV_per_atom": 16, "band_gap_eV": 3.19, "magnetic_order": "antiferromagnetic"}, "notes_on_the_results": {"notes": ["With 2% less and more volume (steps of 0.02 in ln V), and the shape and atoms relaxed, in the same magnetic order, the pressure changes by +4.11 and −3.79 GPa, which is a bulk modulus of 198 GPa. Each 1% of volume changes a by 0.33% and c by 0.34%.", "The r²SCAN+U gap changes by +25 meV when squeezed and by −29 meV when stretched, so dE/d ln V is −1.35 eV and dE/dP is 6.8 meV per GPa.", "The least direct gap changes by +26 meV when squeezed and by −29 meV when stretched, so its dE/d ln V is −1.37 eV and its dE/dP is 6.9 meV per GPa.", "The integral of the spin density's size, which is 0.71 μB per atom, changes by −0.05% when squeezed and by +0.05% when stretched, so d ln m/d ln V is 0.03."]}, "run_times": {"this_property": ["r²SCAN+U relaxation in a fixed cell, 6 runs (28 atoms, 150 k-points, spin-polarised): from 48 s (2 steps) to 89 s (4 steps) on 16 vCPUs, summing to 6.1 min.", "r²SCAN+U single point with band energies, 3 runs (28 atoms, 150 k-points, bands at 60 k-points, spin-polarised): 38 to 53 s each on 16 vCPUs (AMD EPYC), summing to 2.3 min.", "Together these used 2.2 vCPU-hours."]}}